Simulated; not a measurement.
{"formula": "Sr5Pt2", "space_group": "C2/c", "property": "electric field gradients and quadrupole couplings", "method": {"name": "r²SCAN", "program": "dft", "known_error": "These runs use's own PAW data, which differ from the ground state's."}, "notes": ["The gradients are for atoms at rest. Vzz is the tensor's principal value of largest size. A coupling is the size of eQVzz/h, for the isotope's tabulated quadrupole moment Q (Stone, IAEA, INDC(NDS)-0833, 2021). A site's number counts its element's sites in the structure's order.", "Spin–orbit coupling is left out, which can move the gradients at and beside Pt. In our tests it moved some heavy elements' by next to nothing, and Bi's in Bi₂Se₃ by over half.", "We haven't compared a gradient at Pt with measurement, so the known error doesn't cover it."], "caution": "Some of these results are doubtful; see the notes after them.", "structure": {"cell": {"a": 17.385, "b": 7.159, "c": 8.051, "beta": 97.03}, "sites": [["Sr", "4e", 0, 0.0647, 0.25], ["Sr", "8f", 0.091, 0.4039, 0.9131], ["Sr", "8f", 0.2143, 0.0766, 0.3234], ["Pt", "8f", 0.1118, 0.2134, 0.585]], "relaxed_in": "r²SCAN", "starting_structure": "a calculated one from the Open Quantum Materials Database"}, "values": {"sites": {"Sr1": {"Vzz_1e21_V_per_m2": -3.26, "asymmetry": 0.41, "isotope": "87Sr", "quadrupole_coupling_size_MHz": 24.1, "highest_NQR_line_MHz": 3.96}, "Sr2": {"Vzz_1e21_V_per_m2": -5.84, "asymmetry": 0.44, "isotope": "87Sr", "quadrupole_coupling_size_MHz": 43.1, "highest_NQR_line_MHz": 7.07}, "Sr3": {"Vzz_1e21_V_per_m2": 4.44, "asymmetry": 0.56, "isotope": "87Sr", "quadrupole_coupling_size_MHz": 32.7, "highest_NQR_line_MHz": 5.31}, "Pt": {"Vzz_1e21_V_per_m2": 8.96, "asymmetry": 0.92, "Vzz_axis": "at 28° to its shortest bond (to Sr)"}}}, "ground_state": {"method": "r²SCAN", "program": "dft", "energy_above_hull_meV_per_atom": 7, "magnetic_order": "none"}, "notes_on_the_results": {"notes": ["By Löwdin's projections in the DFT code, Pt's d orbitals hold 9.21 electrons, and dxy + dx²−y² − (dxz + dyz)/2 − dz² is +0.01, with z along the axis of Vzz. These counts move charge from anions to cations, so they compare only between sites with like neighbours, and to about 0.03 electron. A positive imbalance makes Vzz more positive, but uneven p orbitals, which aren't counted, often outweigh it.", "The gradient at Pt is what is left of large parts that cancel.", "At Sr1, Sr2 and Sr3, a coarser mesh of k-points may change the gradient by up to a quarter, or by 0.04 × 10²¹ V/m² where it is small.", "Where the asymmetry is near 1, Vzz's sign and axis say little."]}, "run_times": {"this_property": ["r²SCAN single point with electric field gradients (14 atoms, 420 k-points): 70 s on 16 vCPUs (Intel Xeon).", "r²SCAN single point with electric field gradients on a coarser k-mesh as a check (14 atoms, 192 k-points): 3.0 min on 4 vCPUs (Intel Xeon).", "r²SCAN single point (14 atoms, 192 k-points): 22 s on 16 vCPUs (AMD EPYC).", "Together these used 37 vCPU-minutes."]}}